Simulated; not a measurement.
{"material": "amorphous Si₇₂N₂₈ at 2.377 g/cm³", "nominal_atomic_percent": {"N": 28.0, "Si": 72.0}, "how_its_cells_were_made": "Learned potentials (NEPs) cooled 6 melts of about 100 atoms (starting temperature 3000 to 3300 K) at 5.2 to 23 K/ps, at the stated density. Of several coolings of each, the amorphous one of lowest energy was annealed by the learned potential PET-MAD. The amorphous ones were 5 from NEP89 and 1 from the NEP fitted to PBEsol. VASP, in r²SCAN+rVV10 without spin, then relaxed each glass's atoms at 0 K. Springs hindered gas molecules from forming while it was hot. The density is an input. So fast a quench leaves far more dangling bonds than a real film has, and the composition may really crystallise or unmix.", "cell": "Number 2 of 6. One cell's values scatter about the glass's.", "atoms_in_the_cell": {"N": 28, "Si": 72}, "structure": {"method": "A learned potential's quench, last relaxed in r²SCAN+rVV10 by our DFT code.", "cubic_cell_side_angstrom": 11.903, "positions_angstrom": {"N": [[7.25, 8.99, 4.32], [2.59, 6.72, 3.1], [10.49, 4.58, 4.73], [5.1, 8.58, 5.94], [3.68, 4.01, 2.1], [5.76, 3.8, 0.1], [6.24, 4.44, 2.81], [10.73, 1.38, 1.22], [9.95, 3.12, 8.45], [5.76, 1.78, 2.95], [11.29, 3.75, 11.14], [8.16, 2.85, 1.54], [0.76, 8.29, 1.26], [5.75, 6.9, 8.1], [8.06, 3.01, 4.41], [4.76, 6.45, 1.18], [1.21, 4.32, 3.39], [8.49, 4.03, 10.74], [10.61, 6.64, 0.03], [0.32, 1.13, 10.74], [4.56, 8.9, 3.07], [1.08, 5.48, 0.98], [5.44, 6.74, 3.88], [10.66, 4.34, 1.88], [9.5, 1.46, 10.75], [10.36, 2.13, 3.48], [1.6, 2.69, 0.88], [11.79, 6.68, 3.34]], "Si": [[6.51, 6.85, 9.74], [9.89, 3.09, 10.21], [2.54, 3.48, 9.76], [9.76, 2.99, 4.83], [1.94, 4.14, 1.79], [2.8, 10.88, 10.99], [10.55, 10.18, 0.16], [11.71, 7.97, 4.59], [9.89, 2.76, 1.9], [6.3, 11.67, 0.23], [1.14, 6.87, 2.12], [11.73, 8.01, 11.67], [4.27, 9.8, 8.74], [4.11, 1.05, 6.64], [4.72, 3.04, 10.68], [2.41, 1.61, 8.22], [4.3, 0.81, 11.4], [1.54, 7.94, 6.22], [0.02, 8.53, 7.87], [11.53, 10.32, 4.14], [2.28, 5.57, 8.65], [0.29, 9.92, 1.85], [7.56, 0.39, 8.36], [10.19, 7.63, 6.34], [8.9, 7.1, 0.2], [3.24, 11.16, 5.33], [6.65, 9.36, 0.03], [7.75, 1.08, 10.71], [9.73, 0.04, 7.27], [4.57, 5.58, 7.78], [4.04, 2.41, 2.96], [3.1, 2.6, 5.21], [6.0, 0.03, 2.56], [11.81, 10.87, 7.89], [9.4, 10.84, 5.16], [5.16, 7.46, 11.68], [1.24, 7.56, 9.75], [11.44, 0.96, 2.78], [5.86, 5.14, 4.35], [4.22, 7.2, 2.71], [10.76, 0.63, 11.57], [5.67, 8.37, 4.33], [1.2, 0.1, 9.6], [7.1, 2.95, 2.94], [0.99, 1.99, 6.33], [7.41, 3.13, 11.84], [2.79, 1.41, 1.28], [11.32, 5.07, 0.43], [5.73, 3.68, 8.7], [1.15, 5.64, 6.55], [3.98, 4.7, 5.58], [10.54, 2.22, 7.01], [4.01, 10.58, 3.02], [10.68, 5.4, 6.28], [2.19, 5.44, 4.36], [6.57, 10.16, 8.8], [2.26, 11.08, 1.46], [0.84, 2.73, 11.19], [0.94, 11.54, 5.78], [3.56, 9.19, 6.48], [9.04, 4.39, 7.59], [7.65, 4.86, 9.44], [8.65, 9.36, 1.34], [11.44, 4.95, 3.36], [8.2, 8.87, 5.83], [7.83, 10.41, 3.4], [7.96, 8.66, 10.05], [6.22, 8.36, 7.24], [3.32, 8.59, 10.45], [6.22, 2.02, 7.14], [5.13, 4.72, 1.46], [7.32, 3.76, 5.83]]}}, "density": {"method": "It's an input.", "g_per_cm3": 2.38}, "pressure": {"method": "The static pressure at that density, in r²SCAN+rVV10 by our DFT code.", "known_error": "It was within 1.5 GPa of VASP's in 19 films. It depends on the quench, and isn't a prediction of a deposited film's stress.", "gpa": -4.3}, "thermal_conductivity": {"method": "Calculated by the harmonic theory of Allen and Feldman, in r²SCAN+rVV10 without spin, by our plane-wave PAW DFT code. That relaxed the cell's atoms again at its volume, to 0.003 eV/Å, and found its force constants by perturbation theory, at 500 eV and the k-point (¼, ¼, ¼). They were interpolated to 4×4×4 wavevectors, with the long-ranged forces of the Born charges. A mode's diffusivity sums its couplings to the others by the heat flux, and we gave that sum's delta function a Gaussian's standard deviation of 1.3 meV, which is four spacings of the lower half of the modes. The modes have Bose–Einstein statistics, and the structure is frozen at every temperature. Anharmonicity, the long free paths of sound waves, any electrons' heat and a film's interfaces are left out.", "known_error": "It failed its check, and can read far too low. For 17 films of silicon nitride, silicon and carbon at room temperature, it gave a median 0.7 of the measured value, and 0.4 to 1.0 for eight in ten. It told them apart no better than one constant does. Hydrogenated silicon came out at a third of the measured value, and a bulk diamond-like carbon at under a tenth. Three carbon films read 0.8 to 1.5 at room temperature, and 0.4 to 0.9 at 100 K.", "cautions": ["Some of these results are doubtful; see the notes after them."], "at_300_k_w_per_m_k": 0.801, "along_x_y_and_z_at_300_k_w_per_m_k": [0.877, 0.74, 0.785], "by_temperature_w_per_m_k": {"100 K": 0.419, "150 K": 0.588, "200 K": 0.692, "250 K": 0.758, "300 K": 0.801, "400 K": 0.851, "500 K": 0.878, "600 K": 0.894}, "notes_on_the_results": {"cautions": ["In this cell, halving or doubling the Gaussian changes the value at 100 K by 15%."]}}, "dielectric_response": {"method": "Perturbation theory in r²SCAN+rVV10 by our DFT code, on a shifted 2×2×2 mesh, with the ions' part from the harmonic modes at Γ. One soft mode can dominate that part in a cell.", "known_error": "These weren't checked against measurements, and defect levels in a quenched cell's gap can inflate them. In 16 cells the electronic constant was a median 7% above that of a method in VASP, and the static one 11%.", "electronic_dielectric_constant": 11.9, "static_dielectric_constant": 14.6, "mean_born_charges_e": {"N": -3.17, "Si": 1.23}}, "run_times": ["r²SCAN+rVV10 relaxation, perturbation theory with a field and Allen–Feldman sums in our DFT code (100 atoms): 869 s on 16 vCPUs (AMD EPYC)."]}